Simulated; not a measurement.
{"formula": "RbKHgO", "space_group": "Imm2", "property": "spin–orbit splittings at the band edges", "method": {"name": "r²SCAN with spin–orbit coupling", "program": "dft", "known_error": "In our tests on 11 semiconductors with no atom heavier than tellurium, r²SCAN's split-off energies were typically 5% under the measured ones (in Carrier and Wei, arXiv:cond-mat/0403409), while its gaps are usually too narrow, and its spin splittings have had only one test against measurement (Sakano et al., arXiv:1205.3005)."}, "notes": ["The bands, and so the gap, were made self-consistent with spin–orbit coupling, with no atom moved.", "Coordinates of k are in the reciprocal axes of the conventional cell.", "The remaining notes are on the crystal's structure and ground state.", "Without spin–orbit coupling, a narrow gap in r²SCAN+rVV10 of a compound of Sb, Te, Hg or Tl can be too wide as well as too narrow."], "values": {"r²SCAN_gap_without_the_coupling_eV": 0.88, "r²SCAN_gap_with_the_coupling_eV": 0.88, "valence_top_at": "near k = (0.48, 0.52, 0.05)", "conduction_bottom_at": "near k = (0, 0.5, 0.04)", "valence_spin_splitting_meV": 40, "valence_spin_splitting_coefficient_α_eV_Å": 0.6, "conduction_spin_splitting_meV": 84}, "structure": {"cell": {"a": 3.747, "b": 4.569, "c": 13.371}, "sites": [["Rb", "2a", 0, 0, 0], ["K", "2b", 0, 0.5, 0.1702], ["Hg", "2a", 0, 0, 0.3661], ["O", "2a", 0, 0, 0.535]], "relaxed_in": "r²SCAN+rVV10", "starting_structure": "a calculated one from the Alexandria database"}, "ground_state": {"method": "r²SCAN+rVV10", "program": "dft", "energy_above_hull_meV_per_atom": 89, "magnetic_order": "none"}, "notes_on_the_results": {"notes": ["Without the coupling, neither edge is a threefold level that lies clear of the other bands, so no split-off energy is given.", "Spins at the valence edge: the band's two branches lie 40 meV apart. The edge lies 0.048 Å⁻¹ from the zone-boundary point k = (0.5, 0.5, 0), where time reversal makes them meet, and 12 meV higher than the band there. Near that point they part by 2αk, with a linear coefficient α of 0.60 eV Å roughly along [3 −1 0], 0.19 roughly along [1 3 0], and next to nothing at right angles to both. The edge's offset is partly in a direction with less splitting, and parts the levels only as 0.035 Å⁻¹ would at the largest α. The spins keep mostly to one axis, roughly along [1 3 0]. Their component along it makes up 91% of their squared length, with each direction of k weighted by its splitting squared. Rashba's pattern makes up 79% of the spins' squared length, with the same weights.", "Spins at the conduction edge: the band's two branches lie 84 meV apart, with their spins along [1 0 0]. The edge is a valley away from the k-points at which time reversal makes them meet, so it has no linear coefficient. Of such points the band comes nearest to the edge at the zone-boundary point k = (0, 0.5, 0.5), 25 meV higher, near which its branches part by 2αk, with α of 0.42 eV Å roughly along [0 3 1], 0.06 along [1 0 0], and next to nothing at right angles to both."]}, "run_times": {"this_property": ["r²SCAN single point, 2 runs (4 atoms): 6 s (72 k-points) and 10 s (320 k-points) on 4 vCPUs (Intel Xeon).", "r²SCAN single point with band energies, 3 runs (4 atoms, 240 k-points): from 11 s (bands at 44 k-points) to 18 s (bands at 185 k-points) on 4 vCPUs (Intel Xeon), summing to 40 s.", "r²SCAN+SOC single point with band energies (4 atoms, 144 k-points, with a search for the band edges over many further k-points): 15 s on 16 vCPUs (Intel Xeon).", "Together these used 7.7 vCPU-minutes."]}}